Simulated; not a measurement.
{"formula": "Rh5SnGe", "space_group": "P4/mmm", "property": "optical response and colour of a metal", "method": {"name": "r²SCAN", "program": "dft", "known_error": "In our tests on 21 metals, its reflectance near 633 nm missed the measured one by 4 percentage points in the median, but by 19 to 28 in copper, TiN and AuAl₂, and in an earlier test by 38 in VN."}, "notes": ["The spectrum is that of independent particles, without local fields or spin–orbit coupling. The free electrons' damping isn't calculated, but taken as 0.1 eV. The transitions between bands are smeared by 0.1 eV, and their lifetimes, which would smooth peaks and dips, are left out.", "A reflectance is a flat surface's at normal incidence, and the colour is that of its mirror reflection in daylight. They and ε are means over polarisations. The film is free-standing and has that mean ε, and the sunlight is AM1.5G. The sphere is far smaller than the wavelength, and a value for a range is a mean over photon energy.", "The lowest plasmon is taken as the first energy at which ε₁ rises through zero with an ε₂ under 2, or under 5 if that zero is sharp. The strongest peak of energy loss can lie far higher. Over 8 eV ε₁ often grazes zero, so the plasmon can be many eV wide, and another zero could have counted. Its energy hasn't been tested against measurement."], "values": {"unscreened_plasma_energy_of_free_electrons_eV": 4.5, "least_unscreened_plasma_energy_over_polarisations_eV": 4.44, "polarisation_of_plasmon_and_onset": "none, as they are those of the mean ε", "lowest_plasmon_eV": 17.96, "interband_onset_eV": null, "reflectance_percent": {"450 nm": 62, "550 nm": 60, "633 nm": 61, "650 nm": 63}, "permittivity_at_633_nm": {"ε1": -6.2, "ε2": 22}, "interband_ε2": {"0.5 eV": 94, "0.75 eV": 71, "1 eV": 46, "1.25 eV": 39, "1.5 eV": 28, "2 eV": 21, "3 eV": 14, "5 eV": 6.6}, "plasmonic_quality_−ε1/ε2_at_633_nm": 0.28, "colour_CIELAB": {"L*": 82, "a*": 0, "b*": -1, "C*": 1}, "sunlight_absorbed_by_an_opaque_piece_percent": 34, "daylight_through_a_10_nm_film_percent": 19, "width_of_hyperbolic_range_eV": 0.0, "absorption_of_a_small_sphere_in_water_um2_per_um3": {"400 to 700 nm": 13, "700 to 1350 nm": 4.1}, "mean_interband_ε2_from_800_to_2500_nm": 54}, "structure": {"cell": {"a": 4.083, "c": 6.428}, "sites": [["Rh", "1a", 0, 0, 0], ["Rh", "4i", 0, 0.5, 0.2816], ["Sn", "1c", 0.5, 0.5, 0], ["Ge", "1b", 0, 0, 0.5]], "relaxed_in": "r²SCAN", "starting_structure": "a calculated one from the Open Quantum Materials Database"}, "ground_state": {"method": "r²SCAN", "program": "dft", "energy_above_hull_meV_per_atom": 94, "magnetic_order": "none"}, "notes_on_the_results": {"notes": ["The free electrons' plasma energy is 4.50 eV (4.5 across c and 4.4 along c). The mean ε₁ first rises through zero at 6.89 eV, but with an ε₂ of 4.2 that is too damped to count as a plasmon. With such a loss a zero counts only if its width is under a fifth of its energy, and this one's width is more than that energy. The lowest zero that is sharp, or has little loss, is the plasmon at 17.96 eV.", "The mean ε₂ of the transitions between bands is already over 1 at 0.3 eV, the lowest energy that is looked at, so no onset is given. A clear window, in which it stays under 1 just above the plasmon, is looked for only where the plasmon lies under 5 eV.", "At 633 nm, depending on the polarisation, it reflects 60% across c and 63% along c, a contrast of 3 points.", "The absorption of a small sphere of it in water has no strong, clear peak between 0.5 and 5 eV, but rises to 77 μm² per μm³ by 5 eV. The sphere's plasmon needs ε₁ near −3.5 and a small ε₂.", "From 6.02 eV to 6.92 eV, ε₁ is negative for one polarisation and positive for another, and that is the widest of several such stretches. But to count as hyperbolic it has to be larger in size than ε₂ in both, and no such range is 0.05 eV wide. Within that stretch it comes nearest at 6.56 eV, where ε is −0.56 + 3.9i across c and 0.61 + 4.8i along c."]}, "run_times": {"this_property": ["r²SCAN single point with independent-particle optics (7 atoms, 576 k-points, 116 bands, k·p interpolation between the k-points): 76 s on 4 vCPUs (Intel Xeon)."]}}